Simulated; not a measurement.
{"step": "N2H4* → 2 NH2*", "face": "Ir(100)", "about": "Part of a network of reactions for the thermal atomic layer deposition of Ir on itself. The slab was cut from the crystal at rev-vdW-DF2's lattice (a = 3.859 Å), and is 7.7 Å thick, with its lowest 60% of atoms held. In rev-vdW-DF2 its surface energy is 22% above that of the lowest face that was tried, (111). In rev-vdW-DF2's tests of this slab with Cl, CO and an adatom, a finer k-mesh than the energies' moved an energy of adsorption by up to 0.009 eV (0.5%), a wider cell (where the site was the same) by 0.02 eV (0.9%), and more held layers by 0.06 eV (3.3%), where the percentages are of those energies' mean size. This face is as it was cut. A real clean Ir(100) takes on a denser, nearly hexagonal top layer, which many adsorbates undo, and which wasn't calculated.", "method": "Plane-wave PAW DFT in our DFT code. rev-vdW-DF2 made the structures and vibrations, from starts that learned potentials proposed, and r²SCAN+rVV10, optB88-vdW and RPBE are single points on those structures. optB88-vdW is close kin to rev-vdW-DF2, so their agreement shows little, and RPBE has no dispersion, so it binds large fragments too weakly. A star marks what is adsorbed. Each fragment is alone in its cell on a clean face, where a film that grows is crowded and rough. Energies are electronic, with no zero-point energy unless they say so. The slab is Ir80, with its lowest 48 atoms held, in a cell of 1.19 nm² by 22.5 Å, with a dipole correction. Its k-mesh is 2×2 shifted for structures and 3×3 shifted for energies, which are extrapolated from a Gaussian smearing of 0.2 eV. Each energy had a search for lower electronic states. rev-vdW-DF2's also tested for a magnet, and the other methods have spin only where it found one. Wavenumbers are with the slab held still, so by the reduced mass the stretch of a bond to one of its atoms is too low, by up to about half where that atom is much the lighter. Reactants and products are each at their lowest found, and apart, from runs that aren't among those timed here. Free molecules and solids were relaxed in rev-vdW-DF2 too, in cells and meshes of their own, and each method has one cutoff for them and the slab. Atoms count as bonded within 1.22 times the sum of their covalent radii plus 0.1 Å, and hollows of different stacking aren't told apart.", "search": "The learned potential PET-MAD began 18 scans and 40 guesses with the bonds half made, and refined the lowest, which it also tried at 24 other places. Another learned potential climbed from 32 copies of the lowest tops. DFT tried 1 of the lowest paths, and a lower one may exist. Moves between sites and conformers are taken to be faster than the step. One calculator jumped between all these structures, which is the likely cause of any warning on its trajectory's energy.", "known_errors": ["Against 15 barriers of small molecules on Ru, Rh, Ir and NiAl, derived from measurements (three are those of functionals that match molecular beams, one of them RPBE), the mean absolute error was 0.41 eV (46% of the mean size) in rev-vdW-DF2, 0.50 (55%) in r²SCAN+rVV10, 0.35 (39%) in optB88-vdW and 0.16 (18%) in RPBE. On average rev-vdW-DF2 put the 7 from the gas 0.56 eV (77%) too low, the 5 splittings on the surface 0.29 eV (31%) too low and the 3 recombinations 0.28 eV (22%) too high. In rev-vdW-DF2, 29 differences between them of over 0.2 eV (0.87 on average) were 58% off, and 86% had the right sign. So rev-vdW-DF2 missed our pass mark (0.2 eV and 25%, with differences under 50% off and 85% right in sign). RPBE met it. Trends between faces are barely tested. No measured case had a halogen, a precursor or a large ligand, or was on Mo or a silicide.", "A random 162 steps were searched again on PET-MAD alone, about three times as hard and from another seed. In rev-vdW-DF2 its top was over 0.1 eV lower (about 14% of a typical barrier) in 24, and that much higher in 11. Only 10 of the lower ones were converged saddles that lead to the products, and those were at most 0.5 eV lower.", "As a test of the program alone, VASP made r²SCAN+rVV10 single points on the same structures for 1099 steps of smaller fragments without spin. Its barriers differed from our DFT code's by a mean 0.004 eV (0.6% of their mean size), and by at most 0.03."], "outcome": "The top is a saddle that was converged on DFT's forces, with a negative curvature along its mode. DFT relaxations from its two sides gave the structures before and after it. Those could stop at 0.05 eV/Å, so either may be a shelf and no true minimum.", "top_above_the_reactants_eV": {"rev-vdW-DF2": 0.26, "r²SCAN+rVV10": 0.35, "optB88-vdW": 0.22, "RPBE": 0.23, "range": "0.13 eV, 49% of their mean size (0.13 eV without RPBE)"}, "top_above_the_free_molecule_eV": {"rev-vdW-DF2": -1.7, "r²SCAN+rVV10": -1.88, "optB88-vdW": -1.69, "RPBE": -0.81, "range": "1.07 eV, 70% of their mean size (0.19 eV without RPBE)", "signs": "agree"}, "reaction_energy_eV": {"rev-vdW-DF2": -2.11, "r²SCAN+rVV10": -2.27, "optB88-vdW": -2.13, "RPBE": -2.05, "range": "0.22 eV, 10% of their mean size (0.16 eV without RPBE)", "signs": "agree"}, "rates": {"about": "By transition-state theory, at kT/h over the highest in free energy of the top and the two sides, with no tunnelling, diffusion or count of equivalent paths. Where two fragments meet, a constant is per site, and is to be multiplied by both coverages. The adsorbate's atoms vibrate harmonically on a rigid slab, with imaginary modes and those under 50 cm⁻¹ raised to that, which understates the entropy of what is loosely bound.", "°C": [200, 300, 400], "forward": {"rev-vdW-DF2_zero_point_change_to_the_top_eV": -0.1, "rev-vdW-DF2_prefactor_over_the_top_at_300_°C_per_s": "1.0e+13", "log10_rate_constant_per_s": {"rev-vdW-DF2": [11.2, 11.6, 11.8], "r²SCAN+rVV10": [10.2, 10.8, 11.2], "optB88-vdW": [11.6, 11.9, 12.2], "RPBE": [11.5, 11.9, 12.1], "range": [1.4, 1.1, 1.0], "range_without_RPBE": [1.4, 1.1, 1.0]}}, "backward": {"rev-vdW-DF2_zero_point_change_to_the_top_eV": -0.05, "rev-vdW-DF2_prefactor_over_the_top_at_300_°C_per_s": "2.2e+13", "log10_rate_constant_per_s": {"rev-vdW-DF2": [-11.5, -7.1, -4.0], "r²SCAN+rVV10": [-14.1, -9.3, -5.9], "optB88-vdW": [-11.2, -6.9, -3.8], "RPBE": [-10.4, -6.2, -3.3], "range": [3.7, 3.1, 2.6], "range_without_RPBE": [2.9, 2.4, 2.1]}}, "from_the_gas": {"about": "Of an ideal gas that is trapped at every collision, and then either leaves or takes this step, on 15 sites a nm².", "collisions_per_site_and_s_at_10_Pa": [14000.0, 13000.0, 12000.0], "log10_chance_per_collision": {"rev-vdW-DF2": [0.0, 0.0, 0.0], "r²SCAN+rVV10": [0.0, 0.0, 0.0], "optB88-vdW": [0.0, 0.0, 0.0], "RPBE": [0.0, 0.0, 0.0], "range": [0.0, 0.0, 0.0], "range_without_RPBE": [0.0, 0.0, 0.0]}}}, "in_rev-vdW-DF2": {"apart": {"N2H4*": "N to 1 Ir (×2)", "NH2*": "N to 2 Ir"}, "along_the_path": {"before": {"eV_against_the_top_on_the_structures_mesh": -0.21, "parting_N1–N4_Å": 1.49, "bonded": "N to 1 Ir (×2)"}, "top": {"eV_against_the_top_on_the_structures_mesh": 0.0, "parting_N1–N4_Å": 1.86, "bonded": "N to 1 Ir (×2)"}, "after": {"eV_against_the_top_on_the_structures_mesh": -2.28, "parting_N1–N4_Å": 5.46, "bonded": "N to 2 Ir (×2)"}}, "at_the_top": {"bonds_to_the_slab_Å": {"N1–Ir(s)": [2.01], "N4–Ir(s)": [2.01]}, "own_bonds_Å": {"N1–H2": 1.03, "N1–H3": 1.03, "N4–H5": 1.03, "N4–H6": 1.03}, "bader_charge_e": 0.04, "bader_charges_e": {"N1": -0.76, "H2": 0.39, "H3": 0.39, "N4": -0.76, "H5": 0.39, "H6": 0.39}, "work_function_eV": {"clean": 5.81, "with_it": 4.59}, "d_band_centre_of_the_bonded_atoms_when_clean_eV": -2.02, "largest_move_of_a_slab_atom_Å": 0.14, "wavenumbers_cm-1": "328i 118 123 226 471 488 555 622 855 889 901 946 1426 1452 3310 3316 3426 3429", "structure_Å": "N1 0.00 0.00 2.06; H2 0.24 0.84 2.59; H3 0.24 -0.85 2.59; N4 -1.86 0.00 2.06; H5 -2.10 -0.84 2.59; H6 -2.10 0.85 2.59; Ir(s) 0.51 0.00 0.12; Ir(s) -2.38 0.00 0.11"}}, "notes": ["No barrier was sought between the gas and its adsorbed state."], "run_times": ["a search for a fragment's poses with the learned potential PET-MAD (86 atoms): 181 s on 16 vCPUs (AMD EPYC).", "a search for a step's saddles with the learned potential PET-MAD (86 atoms): 1,406 s on 16 vCPUs (Intel Xeon).", "rev-vdW-DF2 search for a saddle and its ends in our DFT code, with the learned potential PET-MAD choosing the steps (86 atoms): 753 s on 16 vCPUs (Intel Xeon).", "rev-vdW-DF2 relaxation of a slab in our DFT code (80 atoms): 58 s on 16 vCPUs (Intel Xeon).", "rev-vdW-DF2 single point on a slab in our DFT code, with a search for lower electronic states, 3 runs (80 to 86 atoms): 42 to 718 s each on 16 vCPUs (AMD EPYC, Intel Xeon).", "r²SCAN+rVV10 single point on a slab in our DFT code, with a search for lower electronic states, 2 runs (80 to 86 atoms): 184 to 742 s each on 16 vCPUs (AMD EPYC, Intel Xeon).", "optB88-vdW single point on a slab in our DFT code, with a search for lower electronic states, 2 runs (80 to 86 atoms): 62 to 99 s each on 16 vCPUs (AMD EPYC, Intel Xeon).", "RPBE single point on a slab in our DFT code, with a search for lower electronic states, 2 runs (80 to 86 atoms): 57 to 84 s each on 16 vCPUs (Intel Xeon).", "searches for saddles and their ends with a learned potential, and not DFT (86 atoms): 12 s on one shared H100.", "rev-vdW-DF2 force constants of an adsorbate by finite differences in our DFT code (86 atoms): 874 s on 16 vCPUs (Intel Xeon)."]}